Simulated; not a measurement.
{"film": "amorphous Sc₂O₃", "guest": "Pb", "method": "Plane-wave PAW DFT in our DFT code, at Γ, in fixed periodic cells with one added atom of the guest. Many starts were proposed by a learned potential, and r²SCAN found every structure here, with a cutoff of 330 eV, coarse grids and a held total spin. Energies are single points at those structures, with a free spin and the program's search for lower electronic states, in r²SCAN, r²SCAN+rVV10 and PBEsol at 570 eV, and in HSE06 and DD-PBE0 at 510 eV. (The cutoffs are smooth, and the program's warnings quote their upper ends, 10% higher.) Another method may prefer another site, spin or path than r²SCAN's. DD-PBE0 is PBE0 with 1/ε∞ of exact exchange, here 0.23. A full shell with a wide gap was tested for a magnetic state only in r²SCAN. There is no spin–orbit coupling, and no thermal or zero-point term. A cell's highest filled and lowest empty Kohn–Sham levels are given where they lie at the guest, shifted for its images, which can put them outside the gap.", "cells": "The film is modelled by 6 periodic cells, with no surface, which were chosen from 11 for a low energy and a wide gap. First the learned potential PET-MAD-S 1.6 quenched them from the melt at a median rate of about 300 K/ps, with springs to keep hot anions from pairing. r²SCAN, in an earlier build of our DFT code, then aged each by keeping whichever of over 100 local disturbances lowered it, and r²SCAN+rVV10 relaxed it to zero stress. This record uses 2 of them.", "check_against_measurements": "We found no measured energy of solution or charge level to check these against. Ten ions' bonds in silica, two silicate glasses and As₂Se₃ were a mean of 3.7% from those in X-ray absorption, and mostly too long, which missed our mark of 3%. The measured ions have compensating charges nearby, which these lack, and six are in a glass of another composition.", "known_errors": "Cells scatter by a median 0.14 eV, and in 10 trials another seed's first search moved the stablest energy by a mean of 0.15 eV (each about 6% of a typical one), and at worst by 0.65 eV. In cells four times as large, 9 energies at charge +1 moved by a mean of 0.02 eV (about 1%), 16 at +2 by 0.10 eV (2%), and 10 at higher charges by 0.25 eV (5%), and at worst by 0.53 eV. About a tenth of charged sites have a potential that is centred away from the guest, and can be further off. VASP's r²SCAN, at the same structures, differed from 21 energies of solution by a mean of 0.04 eV (1.5%). A search twice as hard found a site over 0.1 eV lower for 16 of 81 charges, and ended that much higher for 3. Real films have rarer and deeper sites, and other defects, than a few small cells do, and their density may differ.", "film_alone": {"atoms_in_a_cell": {"O": 63, "Sc": 42}, "density_g_per_cm3": 3.88, "r²SCAN_permittivity_at_Γ_as_a_median_of_three_cells": {"static": 20.17, "optical": 4.29}, "gap_at_Γ_eV": {"r²SCAN": 4.35, "r²SCAN+rVV10": 4.34, "PBEsol": 3.83, "HSE06": 5.58, "DD-PBE0": 6.14}}, "definitions": "An energy of solution is that of moving one atom from its own crystal (fcc Pb, relaxed in each semilocal method on a dense mesh), or from the vacuum, to the lowest site found in a cell. Any electrons go to or from the middle of that method's gap. A real contact sets another Fermi level, and each eV higher adds the charge × 1 eV, so a negative energy needn't mean that the metal dissolves. A charge is the whole cell's, and needn't be the guest's oxidation state. Its images are corrected by Kumagai and Oba's scheme. Charges from 0 to +4 were tried. A learned potential relaxed over 100 starts in a cell, in its voids and its bonds, and at each charge r²SCAN relaxed the lowest few and some others. In cell 1 r²SCAN also started from low sites found there for In and Mg. In cell 2 r²SCAN also started from low sites found there for Y, Sn and Ga. The guest replaces no atom, so a slow reaction with the film could end lower. A charge has values only if r²SCAN leaves no loose electron, hole or spin in the film in at least half of the cells, though the film's own bonds may take up or give a pair of electrons. A level under 0 or over the gap lies in a band. Two of the film's atoms count as bonded up to 0.33 Å over their covalent radii's sum, unless both are Si, Ge, B or P and they share two or more N, O or C neighbours. A bond is listed as broken or made only if their distance also changes by over 0.5 Å, and a metal's contacts with metals, Si or Ge aren't listed.", "stablest_charge_at_mid-gap": {"r²SCAN": "+2", "r²SCAN+rVV10": "+2", "PBEsol": "+2", "HSE06": "+2", "DD-PBE0": "+2"}, "its_mean_energy_of_solution_eV": {"from_its_crystal": {"r²SCAN": 0.54, "r²SCAN+rVV10": 0.28, "PBEsol": 0.32}, "from_the_free_atom": {"r²SCAN": -2.27, "r²SCAN+rVV10": -2.82, "PBEsol": -3.02, "HSE06": -2.17, "DD-PBE0": -2.18}}, "references'_moments_μB": {"the_free_atom": 2.0}, "mean_charge_levels_over_the_valence_edge_eV": {"r²SCAN": {"+4/+2": 0.84, "+2/0": 3.7}, "r²SCAN+rVV10": {"+4/+2": 0.84, "+2/0": 3.68}, "PBEsol": {"+4/+2": 0.59, "+2/0": 3.35}, "HSE06": {"+4/+2": 1.56, "+2/0": 4.59}, "DD-PBE0": {"+4/+2": 1.83, "+2/0": 4.85}}, "methods_agree_on": {"the_stablest_charge": true, "the_sign_from_its_crystal": true, "the_sign_from_the_free_atom": true}, "by_charge": {"0": {"mean_from_its_crystal_eV": {"r²SCAN": 3.6, "r²SCAN+rVV10": 3.29, "PBEsol": 3.19}, "mean_from_the_free_atom_eV": {"r²SCAN": 0.79, "r²SCAN+rVV10": 0.19, "PBEsol": -0.15, "HSE06": 1.42, "DD-PBE0": 1.38}, "r²SCAN_lowest_sites": {"cell 1": {"from_its_crystal_eV": 3.67, "film's_bonds_changed": {"broken": {"Sc–O": 7}, "made": {"Sc–O": 6}}, "neighbours_Å": "O 2.48, O 2.49, O 2.51, O 2.61, O 2.71, Sc 2.94", "guest's_Bader_charge_e": 0.29, "cell's_moment_μB": 0, "highest_filled_level": {"over_the_film's_valence_edge_eV": 2.82, "share_on_the_guest": 0.32}, "atoms_within_3.6_Å_of_the_guest_xyz": "O -0.32 -1.06 2.22; O 1.79 1.43 -0.98; O -0.11 -0.56 -2.44; O -2.54 -0.41 -0.46; O 1.20 1.95 1.45; Sc 0.53 2.88 -0.18; Sc 0.78 -2.30 -1.76; O -0.57 -2.99 -0.35; Sc 1.64 -2.02 1.69; Sc -2.20 1.12 -1.89; O 2.93 -0.81 0.74; Sc 1.81 0.32 -2.64; Sc -2.17 -2.12 1.05; Sc 2.96 1.14 0.80; O -1.11 2.83 -1.50; Sc -1.26 0.67 3.08"}, "cell 2": {"from_its_crystal_eV": 3.53, "film's_bonds_changed": {"broken": {"Sc–O": 32}, "made": {"Sc–O": 38}}, "neighbours_Å": "O 2.25, O 2.27, O 2.29", "guest's_Bader_charge_e": 1.27, "cell's_moment_μB": 0.0, "atoms_within_3.6_Å_of_the_guest_xyz": "O -0.66 -1.64 -1.39; O -1.86 0.67 1.11; O -1.11 1.50 -1.33; O -0.05 -0.64 2.95; O 0.03 -2.90 0.90; Sc 1.27 -2.66 -0.87; O 3.06 0.35 0.41; O 2.24 -0.88 -2.22; Sc -0.60 1.30 3.04; Sc 0.25 2.95 -1.63; Sc -2.28 2.57 0.29; O 1.67 3.06 -0.07"}}}, "+2": {"mean_from_its_crystal_eV": {"r²SCAN": 0.54, "r²SCAN+rVV10": 0.28, "PBEsol": 0.32}, "mean_from_the_free_atom_eV": {"r²SCAN": -2.27, "r²SCAN+rVV10": -2.82, "PBEsol": -3.02, "HSE06": -2.17, "DD-PBE0": -2.18}, "r²SCAN_lowest_sites": {"cell 1": {"from_its_crystal_eV": 0.86, "charge_correction_in_that_eV": 0.15, "film's_bonds_changed": {"broken": {"Sc–O": 8}, "made": {"Sc–O": 9}}, "neighbours_Å": "O 2.37, O 2.41, O 2.54, O 2.56, O 2.59, O 2.67", "guest's_Bader_charge_e": 1.31, "cell's_moment_μB": 0, "highest_filled_level": {"over_the_film's_valence_edge_eV": 0.13, "share_on_the_guest": 0.2}, "atoms_within_3.6_Å_of_the_guest_xyz": "O 0.24 -1.02 -2.13; O 1.83 1.00 -1.20; O 1.40 1.81 1.10; O 2.21 -1.25 0.29; O -2.53 -0.39 -0.42; O -0.20 -1.35 2.30; O -0.89 2.44 -1.25; O 0.02 -3.08 0.02; Sc 1.13 2.80 -0.70; Sc 1.47 -2.44 -1.34; Sc 3.11 0.61 0.62; Sc -2.43 1.11 -1.88; Sc -1.86 -2.36 1.33; Sc -1.11 0.40 3.15; O -2.00 1.96 1.95; Sc 1.64 -2.37 1.89; Sc 1.81 0.04 -2.94"}, "cell 2": {"from_its_crystal_eV": 0.23, "charge_correction_in_that_eV": 0.26, "film's_bonds_changed": {"broken": {"Sc–O": 32}, "made": {"Sc–O": 32}}, "neighbours_Å": "O 2.31, O 2.40, O 2.47, O 2.52", "guest's_Bader_charge_e": 1.37, "cell's_moment_μB": 0, "highest_filled_level": {"over_the_film's_valence_edge_eV": 0.3, "share_on_the_guest": 0.2}, "atoms_within_3.6_Å_of_the_guest_xyz": "O 0.92 1.67 1.29; O -1.78 1.26 -1.00; O -1.05 0.17 2.23; O -0.12 -2.24 1.16; O 0.68 -2.02 -1.72; O 1.07 1.24 -2.30; O -2.33 -1.79 -0.86; Sc 0.24 -1.36 2.84; Sc 1.64 -0.66 -2.70; Sc -0.64 2.41 -2.47; Sc -2.62 -0.16 -2.39; Sc -2.80 2.15 0.65"}}}, "+3": {"mean_from_its_crystal_eV": {"r²SCAN": 2.14, "r²SCAN+rVV10": 1.87, "PBEsol": 1.86}, "mean_from_the_free_atom_eV": {"r²SCAN": -0.67, "r²SCAN+rVV10": -1.22, "PBEsol": -1.49, "HSE06": -0.59, "DD-PBE0": -0.58}, "r²SCAN_lowest_sites": {"cell 1": {"from_its_crystal_eV": 2.48, "charge_correction_in_that_eV": 0.41, "film's_bonds_changed": {"broken": {"Sc–O": 9}, "made": {"Sc–O": 8}}, "neighbours_Å": "O 2.27, O 2.29, O 2.35, O 2.41, O 2.50, O 2.53", "guest's_Bader_charge_e": 1.61, "cell's_moment_μB": 1.0, "guest's_Hirshfeld_moment_μB": 0.24, "highest_filled_level": {"over_the_film's_valence_edge_eV": 0.36, "share_on_the_guest": 0.25}, "lowest_empty_level": {"over_the_film's_valence_edge_eV": 0.94, "share_on_the_guest": 0.25}, "atoms_within_3.6_Å_of_the_guest_xyz": "O 0.21 -1.02 -2.02; O -0.25 -1.11 1.98; O 1.79 0.98 -1.17; O 1.25 1.73 1.12; O -2.44 -0.41 -0.34; O 2.17 -1.27 0.31; O -0.93 2.42 -1.20; Sc 1.08 2.80 -0.68; O -0.02 -3.14 0.03; Sc 1.46 -2.50 -1.29; Sc 3.10 0.58 0.65; Sc -2.46 1.10 -1.84; Sc -1.92 -2.30 1.32; Sc -1.14 0.46 3.15; Sc 1.80 0.01 -2.92; Sc 1.58 -2.36 1.93; O -2.04 1.98 1.99"}, "cell 2": {"from_its_crystal_eV": 1.8, "charge_correction_in_that_eV": 0.57, "film's_bonds_changed": {"broken": {"Sc–O": 32}, "made": {"Sc–O": 31}}, "neighbours_Å": "O 2.23, O 2.27, O 2.37, O 2.41, O 2.46", "guest's_Bader_charge_e": 1.64, "cell's_moment_μB": 1.0, "guest's_Hirshfeld_moment_μB": 0.23, "highest_filled_level": {"over_the_film's_valence_edge_eV": 0.27, "share_on_the_guest": 0.25}, "lowest_empty_level": {"over_the_film's_valence_edge_eV": 0.92, "share_on_the_guest": 0.25}, "atoms_within_3.6_Å_of_the_guest_xyz": "O 1.02 1.59 1.18; O -1.64 1.24 -0.98; O -0.04 -2.11 1.08; O -0.96 0.20 2.21; O 0.65 -1.71 -1.64; O 1.17 1.31 -2.27; O -2.25 -1.75 -0.88; Sc 0.34 -1.33 2.83; Sc 1.76 -0.55 -2.73; Sc -2.53 -0.13 -2.43; Sc -2.72 2.19 0.66; Sc -0.52 2.48 -2.50"}}}, "+4": {"mean_from_its_crystal_eV": {"r²SCAN": 3.21, "r²SCAN+rVV10": 2.94, "PBEsol": 2.96}, "mean_from_the_free_atom_eV": {"r²SCAN": 0.4, "r²SCAN+rVV10": -0.15, "PBEsol": -0.38, "HSE06": 0.28, "DD-PBE0": 0.3}, "r²SCAN_lowest_sites": {"cell 1": {"from_its_crystal_eV": 3.35, "charge_correction_in_that_eV": 0.82, "film's_bonds_changed": {"broken": {"Sc–O": 15}, "made": {"Sc–O": 14}}, "neighbours_Å": "O 2.07, O 2.10, O 2.11, O 2.16, O 2.23, O 2.37", "guest's_Bader_charge_e": 2.12, "cell's_moment_μB": 0, "lowest_empty_level": {"over_the_film's_valence_edge_eV": 2.46, "share_on_the_guest": 0.28}, "atoms_within_3.6_Å_of_the_guest_xyz": "O -0.76 -0.54 -1.85; O 1.55 0.91 -1.09; O 0.80 -1.71 0.94; O -1.75 -0.58 1.12; O 0.71 1.14 1.78; O -1.23 2.00 -0.36; Sc 2.56 1.61 0.64; Sc -1.06 -2.69 1.23; Sc 0.37 2.81 -1.50; Sc -2.08 0.99 -2.24; Sc -0.89 0.29 3.08; Sc -0.33 3.01 1.37; Sc 2.58 -0.40 -2.37"}, "cell 2": {"from_its_crystal_eV": 3.08, "charge_correction_in_that_eV": 1.02, "film's_bonds_changed": {"broken": {"Sc–O": 29}, "made": {"Sc–O": 31}}, "neighbours_Å": "O 2.11, O 2.12, O 2.17, O 2.18, O 2.26", "guest's_Bader_charge_e": 2.1, "cell's_moment_μB": 0, "lowest_empty_level": {"over_the_film's_valence_edge_eV": 1.47, "share_on_the_guest": 0.29}, "atoms_within_3.6_Å_of_the_guest_xyz": "O 1.17 1.49 0.93; O -1.40 1.25 -0.99; O 0.62 -1.29 -1.63; O 0.13 -1.96 0.95; O -0.81 0.25 2.10; O -2.09 -1.64 -0.92; O 1.36 1.46 -2.36; Sc 0.52 -1.31 2.78; Sc 1.92 -0.37 -2.78; Sc -2.38 -0.04 -2.51; Sc -2.56 2.28 0.61; Sc -1.68 -3.00 0.80; Sc -0.80 -2.64 -2.23"}}}}, "charges_with_no_value": {"+1": "In r²SCAN an electron lies in the film, away from the guest, in most or all of the cells."}, "doubts": ["Some of these results are doubtful; see the notes after them."], "notes_on_the_results": {"doubts": ["At charge 0 in cell 2, in r²SCAN, r²SCAN+rVV10, PBEsol, HSE06 and DD-PBE0, an electron lies in the film, away from the guest.", "At charge 0 in cell 2, the state in r²SCAN, r²SCAN+rVV10, PBEsol, HSE06 and DD-PBE0 has a moment of about 0 μB, but the structure was found with 2.", "At charge 0 in cell 2, the program questions the state or energy in r²SCAN, r²SCAN+rVV10, PBEsol, HSE06 and DD-PBE0 (unconfirmed_state).", "At charge 0, the cells' sites rank quite differently in HSE06 than in r²SCAN, so the mean there is probably too high, and its levels unsure."]}, "run_times": ["the guest's starting places, by geometry alone, 2 runs: 6 to 7 s each on 4 vCPUs (AMD EPYC 9755).", "relaxations with a learned potential, and not DFT, 20 runs (106 atoms): 3 to 21 s each on one shared H100.", "relaxations at each charge, in r²SCAN at the searches' cutoff, in our DFT code, 2 runs (106 atoms): 105 to 156 s each on one H100.", "relaxations at each charge, in r²SCAN at the searches' cutoff, in our DFT code, 12 runs (106 atoms): 147 to 940 s each on 4 vCPUs (AMD EPYC 9755, AMD EPYC 9845).", "relaxations of the film with the guest taken out, in r²SCAN at the searches' cutoff, in our DFT code, 8 runs (105 atoms): 208 to 1,186 s each on 4 vCPUs (AMD EPYC 9755).", "single points in r²SCAN, with the search for lower states, in our DFT code, 8 runs (105 atoms): 177 to 508 s each on 8 vCPUs (AMD EPYC 9755, AMD EPYC 9845).", "single points in r²SCAN, then r²SCAN+rVV10, then PBEsol, with the search for lower states, in our DFT code, 12 runs (105 to 106 atoms): 90 to 860 s each on 8 vCPUs (AMD EPYC, AMD EPYC 9755).", "single points in HSE06, then DD-PBE0, with the search for lower states, in our DFT code, 2 runs (105 atoms): 17 to 23 s each on one H200.", "single points in HSE06, then DD-PBE0, with the search for lower states, in our DFT code, 10 runs (106 atoms): 16 to 55 s each on one H100.", "the free atom in r²SCAN, in our DFT code (1 atoms): 520 s on 8 vCPUs (AMD EPYC).", "the free atom in r²SCAN+rVV10, in our DFT code (1 atoms): 533 s on 8 vCPUs (AMD EPYC).", "the free atom in PBEsol, in our DFT code (1 atoms): 472 s on 8 vCPUs (AMD EPYC).", "the free atom in HSE06, in our DFT code (1 atoms): 110 s on 8 vCPUs (AMD EPYC).", "the free atom in DD-PBE0, in our DFT code (1 atoms): 139 s on 8 vCPUs (AMD EPYC 9755).", "the guest's own crystal, relaxed in r²SCAN, in our DFT code (1 atoms): 16 s on 8 vCPUs (AMD EPYC).", "the guest's own crystal, relaxed in r²SCAN+rVV10, in our DFT code (1 atoms): 16 s on 8 vCPUs (AMD EPYC).", "the guest's own crystal, relaxed in PBEsol, in our DFT code (1 atoms): 12 s on 8 vCPUs (AMD EPYC)."]}